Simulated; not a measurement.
{"formula": "Sc2VB6", "space_group": "P6/mmm", "property": "Bader charges", "method": {"name": "r²SCAN, with Bader's analysis of the density", "program": "our DFT code", "known_error": "In our tests on over 100 crystals, our DFT code's and VASP's mean charges of an element differed by 0.01 e in the median, and by about 0.3 e at most, in perchlorates, where our DFT code's match a calculation with all the electrons."}, "notes": ["A Bader charge is not an oxidation state: in a salt it's usually smaller, and in an alloy it also counts how the atoms share the space.", "Our own script averages the atoms' charges, and gives any maximum of the density on a bond between two like atoms of a non-metal or metalloid to those atoms.", "Electrons between the atoms, as in an electride, count as an atom's unless the density has a maximum there."], "caution": "The crystal's structure or ground state is in some doubt; see the notes after the results.", "structure": {"cell": {"a": 5.326, "c": 3.382}, "sites": [["Sc", "2c", "1/3", "2/3", 0], ["V", "1a", 0, 0, 0], ["B", "6k", 0.3268, 0, 0.5]], "relaxed_in": "r²SCAN", "starting_structure": "a calculated one from the Alexandria database"}, "values": {"mean_charges_e": {"Sc": 1.58, "V": 1.28, "B": -0.74}, "mean_basin_volumes_Å3": {"Sc": 8.9, "V": 9.5, "B": 9.3}}, "ground_state": {"method": "r²SCAN", "program": "our DFT code", "energy_above_hull_meV_per_atom": 12, "magnetic_order": "antiferromagnetic"}, "notes_on_the_results": {"notes": ["The remaining notes are on the crystal's structure and ground state.", "Only some starts reach its moments, and DFT often gives such a metal moments that the real one lacks, so this one's may not be real."]}, "run_times": {"this_property": ["Our DFT code, r²SCAN single point with Bader charges (18 atoms, 800 k-points, spin-polarised): 14 s on 16 vCPUs (AMD EPYC)."]}}